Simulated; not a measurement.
{"formula": "ZnInAlTe2Se2", "space_group": "C2", "property": "electric field gradients and quadrupole couplings", "method": {"name": "r²SCAN+rVV10", "program": "dft", "known_error": "In our tests on 74 crystals, 83 quadrupole couplings of various elements lay typically 10% from the measured ones, and within 25% four times in five, though small ones can be far off."}, "notes": ["The gradients are for atoms at rest. Vzz is the tensor's principal value of largest size. A coupling is the size of eQVzz/h, for the isotope's tabulated quadrupole moment Q (Stone, IAEA, INDC(NDS)-0833, 2021).", "Spin–orbit coupling is left out, which can move the gradients at and beside In and Te. In our tests it moved some heavy elements' by next to nothing, and Bi's in Bi₂Se₃ by over half.", "The remaining notes are on the crystal's structure and ground state.", "The gap in r²SCAN+rVV10 is typically 20 to 30% too narrow, by our tests.", "With spin–orbit coupling a gap in r²SCAN+rVV10 is usually too narrow, so it needn't be nearer the real one than the gap without."], "caution": "Some of these results are doubtful; see the notes after them.", "structure": {"cell": {"a": 8.168, "b": 11.757, "c": 5.835, "beta": 134.37}, "sites": [["Zn", "2a", 0, 0, 0], ["In", "2b", 0, 0.7366, 0.5], ["Al", "2a", 0, 0.5028, 0], ["Te", "4c", 0.2158, 0.3672, 0.4944], ["Se", "4c", 0.2385, 0.1186, 0.9668]], "relaxed_in": "r²SCAN+rVV10", "starting_structure": "a calculated one from the Open Quantum Materials Database"}, "values": {"sites": {"Zn": {"Vzz_1e21_V_per_m2": 1.09, "asymmetry": 0.99, "isotope": "67Zn", "quadrupole_coupling_size_MHz": 3.2, "highest_NQR_line_MHz": 0.849}, "In": {"Vzz_1e21_V_per_m2": 1.91, "asymmetry": 0.57, "isotope": "115In", "quadrupole_coupling_size_MHz": 35.7, "highest_NQR_line_MHz": 5.79}, "Al": {"Vzz_1e21_V_per_m2": -0.38, "asymmetry": 0.17, "Vzz_axis": "at 41° to its shortest bond (to Se)", "isotope": "27Al", "quadrupole_coupling_size_MHz": 1.33, "highest_NQR_line_MHz": 0.397}, "Te": {"Vzz_1e21_V_per_m2": -24.5, "asymmetry": 0.72}, "Se": {"Vzz_1e21_V_per_m2": -17.9, "asymmetry": 0.32}}}, "ground_state": {"method": "r²SCAN+rVV10", "program": "dft", "energy_above_hull_meV_per_atom": 65, "magnetic_order": "none"}, "notes_on_the_results": {"notes": ["By Löwdin's projections, Al's p orbital along the axis of Vzz holds 0.58 electrons, and the two across it 0.58 each on average. These counts move charge from anions to cations, so they compare only between sites with like neighbours, and to about 0.03 electron. In our tests an imbalance of under 0.2 electron followed the gradient poorly.", "Where the asymmetry is near 1, Vzz's sign and axis say little."]}, "run_times": {"this_property": ["r²SCAN+rVV10 single point with electric field gradients (7 atoms, 200 k-points): 27 s on 4 vCPUs (AMD EPYC).", "r²SCAN+rVV10 single point (7 atoms, 200 k-points): 34 s on 4 vCPUs (AMD EPYC).", "Together these used 4.1 vCPU-minutes."]}}